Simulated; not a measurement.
{"formula": "PdP2", "space_group": "C2/c", "property": "surface energy and band edges", "of": {"face": "(1 1 0)", "terminations": ["half a plane of P, with Pd at 0.79 Å beneath it as cut", "half a plane of P, with P at 1.03 Å and Pd at 1.29 Å beneath it as cut"]}, "method": {"name": "r²SCAN on a slab, with HSE06 for the band edges that are marked so", "program": "dft", "known_error": "In our tests on ten faces, ionisation energies were on average 0.4 eV off in HSE06 and 0.8 in r²SCAN, and up to 1.1 and 1.7 too low (MgO), and seven faces' affinities 0.3 and 0.4 eV off on average, and up to 0.9 and 1.2; the surface energy is untested."}, "notes": ["The band edges given are the crystal's own.", "Broken P–P bonds may be left dangling, and a face that rebonds can have a far lower energy and other band edges.", "The surface stress is rough: in our test on one face of a metal, it went from 0.8 to 1.9 N/m with the mesh and the thickness.", "The cut leaves half of one plane on each side, and a face that ends in a whole plane can have very different values.", "The slab's two sides differ, so its energy and stress are their means, and any pair of numbers is in the order of the terminations.", "The slab is bare and stoichiometric. A learned potential (PET-OMat) chose its cut and starting positions, from which r²SCAN relaxed it, with its middle held. A reconstruction may have been missed."], "caution": "Some of these results are doubtful; see the notes after them.", "values": {"mean_surface_energy_J_per_m2": 1.4, "ionisation_energy_eV": [4.74, 5.6], "electron_affinity_eV": [4.18, 5.04], "ionisation_energy_hse06_eV": [4.95, 5.99], "electron_affinity_hse06_eV": [3.95, 4.99], "work_function_eV": [4.55, 5.41], "mean_tensile_surface_stress_averaged_over_directions_N_per_m": 1.3, "outer_atoms_move_out_from_slab_middle_A": [{"P": -0.44}, {"P": -0.12}]}, "structure": {"cell": {"a": 6.894, "b": 5.864, "c": 5.887, "beta": 121.67}, "sites": [["Pd", "4c", 0.25, 0.25, 0], ["P", "8f", 0.1862, 0.1241, 0.334]], "relaxed_in": "r²SCAN", "starting_structure": "a calculated one from the Materials Project", "slab": {"atoms": 72, "thickness_A": 24.9, "surface_cell": {"a": 5.89, "b": 8.6, "gamma": 105.3}}}, "ground_state": {"method": "r²SCAN", "program": "dft", "energy_above_hull_meV_per_atom": 0, "magnetic_order": "none"}, "notes_on_the_results": {"notes": ["Relaxing moves P atoms by up to 1.6 Å, so the values are of a face that has rearranged, and may no longer end as it was cut.", "The slab has no gap, because its faces have states of their own or charge passes between them. Moments or a larger reconstruction could open a gap and lower the energy.", "HSE06 was run on a mesh that is coarse for a slab with no gap, so its band edges are less sure.", "The cut breaks 8.2 Pd–P (2.35 Å) and 4.1 P–P (2.21 to 2.23 Å) bonds per nm², for the two new faces together.", "Another cut of this face gives 1.4 J/m², as the mean of its two sides.", "Another cut of this face gives 1.38 J/m².", "The remaining notes are on the crystal's structure and ground state.", "At its size, the gap in r²SCAN is typically 20 to 40% too narrow, by our tests, and can be under half the real one."]}, "run_times": {"this_property": ["The learned potential PET-OMat, first guess at the structure, which DFT may not use (6 atoms): 14 s on 4 vCPUs (AMD EPYC).", "The learned potential PET-OMat, screening and relaxations of candidate slabs, 3 runs (at most 128 atoms): from 40 s (1 face) to 2.1 min (13 faces) on 16 vCPUs, summing to 3.7 min.", "r²SCAN relaxation in a fixed cell, 2 runs (30 atoms, cell with vacuum): 4 s (16 k-points, 5 steps) and 4 s (49 k-points, 4 steps) on one H100 GPU.", "r²SCAN relaxation in a fixed cell, 10 runs (cell with vacuum): from 24 s (48 atoms, 12 k-points, 5 steps) to 4.3 min (72 atoms, 35 k-points, 6 steps) on 16 vCPUs, summing to 13 min.", "r²SCAN single point, 19 runs: from 8 s (12 atoms, 180 k-points) to 6.7 min (72 atoms, 70 k-points, cell with vacuum) on 16 vCPUs, summing to 24 min.", "r²SCAN single point, 4 runs: from 18 s (6 atoms, 315 k-points) to 47 s (30 atoms, 16 k-points, cell with vacuum) on 4 vCPUs, summing to 2.1 min.", "HSE06 single point with band energies (6 atoms, 150 k-points, bands at 10 k-points): 23 s on 16 vCPUs (AMD EPYC).", "r²SCAN single point with band energies, 2 runs (6 atoms, bands at 1 k-point): 6 s (150 k-points) and 7 s (175 k-points) on 4 vCPUs (Intel Xeon).", "r²SCAN single point with band energies, 3 runs (cell with vacuum): from 68 s (48 atoms, 28 k-points, bands at 22 k-points) to 1.9 min (36 atoms, 35 k-points, bands at 38 k-points) on 16 vCPUs (Intel Xeon), summing to 4.9 min.", "HSE06 single point, 5 runs (cell with vacuum): from 70 s (24 atoms, 12 k-points) to 7.1 min (48 atoms, 12 k-points) on 16 vCPUs (Intel Xeon), summing to 15 min.", "Together these used 17 vCPU-hours and 7 s of an H100.", "These runs were for 5 cuts of its faces together."]}}